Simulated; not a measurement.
{"formula": "Sc2MnAl", "space_group": "P4/mmm", "property": "orbital make-up of the electronic states", "method": {"name": "r²SCAN, with Löwdin's projections of the states", "program": "our DFT code", "known_error": "In our tests on 61 crystals, our DFT code and VASP agreed within 0.05 eV on a centre and 1 point on a share nine times in ten, but another choice of orbitals often changes a share by 10 to 60% of itself, and typically moves a centre by 0.1 eV, or by 0.3 for an early metal's d and 0.7 for a metal's p."}, "notes": ["Our DFT code projects the states on free atoms' orbitals, made orthogonal by Löwdin's method, and our own script averages over energy, so counts and shares are approximate.", "A shell's centre is the mean energy of the middle 80% of its filled states, over all its element's atoms, and its marks are the means around their 10% and 90% points. Its count includes its share of the bonds, so a formally empty shell has one too.", "Energies are from the Fermi level, and states are counted down to −12 eV, or −17 for Sc 3d and Al 3p. A shell may have gaps between its marks, so its centre is a mean and needn't be a level. Weight in a distant band can pull a mark far out, and the centre too.", "Densities of states are of both spins, and are converged to about 5%, except beside narrow peaks and in dips. Those at the Fermi level are averaged over about 0.1 eV, so beside a steep edge they take in its tail.", "The rest of the states lies in shells that aren't named, such as most elements' outer s, or in no orbital, as between the atoms. Most metals' empty p shells aren't projected on, so their neighbours' counts and shares take in part of that weight.", "The d shell of Sc is wide enough to take in part of the neighbours' states, so its weight in the filled states and at the Fermi level can be too high.", "The remaining notes are on the crystal's structure and ground state.", "r²SCAN can give a metal moments that are too large, or that the real one lacks, and can choose the wrong order."], "caution": "The crystal's structure or ground state is in some doubt; see the notes after the results.", "structure": {"cell": {"a": 3.403, "c": 6.692}, "sites": [["Sc", "2g", 0, 0, 0.2442], ["Mn", "1c", 0.5, 0.5, 0], ["Al", "1d", 0.5, 0.5, 0.5]], "relaxed_in": "r²SCAN", "starting_structure": "a calculated one from the Alexandria database"}, "values": {"filled_shells": {"Sc 3d": {"electrons_per_atom": 2.0, "centre_eV": -1.57, "lower_mark_eV": -3.9, "upper_mark_eV": -0.3}, "Mn 3d": {"electrons_per_atom": 5.5, "centre_eV": -3.11, "lower_mark_eV": -3.7, "upper_mark_eV": -1.2}, "Al 3p": {"electrons_per_atom": 2.6, "centre_eV": -2.33, "lower_mark_eV": -5.1, "upper_mark_eV": -0.7}}, "states_at_the_fermi_level_per_eV_per_atom": 0.71, "mean_states_per_eV_per_atom_in_ranges_from_the_fermi_level": {"−1.5 to 0 eV": 0.72, "−0.3 to 0 eV": 0.63, "0 to 0.3 eV": 0.85, "0 to 1.5 eV": 0.92}, "shares_at_the_fermi_level_percent": {"Sc 3d": 50, "Mn 3d": 28, "Al 3p": 10, "the rest": 12}, "states_at_the_fermi_level_per_eV_per_atom_of_its_element": {"Sc 3d": 0.71, "Mn 3d": 0.81, "Al 3p": 0.28}}, "ground_state": {"method": "r²SCAN", "program": "our DFT code", "energy_above_hull_meV_per_atom": 37, "magnetic_order": "ferromagnetic", "kind_of_order_is_decided_in_this_method": false}, "notes_on_the_results": {"notes": ["Within 1.5 eV of the Fermi level the density of states, per eV and atom and averaged over about 0.1 eV, is highest (1.10) at the upper end of that range. Within 1.5 eV of the Fermi level it is lowest (0.61) at −0.15 eV.", "The remaining notes are on the crystal's structure and ground state.", "The magnetic order is undecided, since the lowest states are too close to rank with confidence."]}, "run_times": {"this_property": ["Our DFT code, r²SCAN single point with density of states (4 atoms, 600 k-points, 3,610-point k-mesh for the density of states, spin-polarised): 63 s on 4 vCPUs (Intel Xeon)."]}}